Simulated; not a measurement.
{"formula": "Tl", "space_group": "Im-3m", "property": "phonon-limited electrical resistivity", "method": {"name": "An attempt at harmonic phonons and their coupling to the electrons by linear response in PBEsol, with spin–orbit coupling, and then at the Boltzmann equation, whose result our own script scales to the converged plasma energy", "program": "dft"}, "notes": ["The second relaxation has no spin–orbit coupling.", "It's in PBEsol since we don't run r²SCAN's linear response with spin–orbit coupling."], "caution": "Some of these results are doubtful; see the notes after them.", "values": {"resistivity_300K_microohm_cm": null}, "structure": {"cell": {"a": 3.919}, "sites": [["Tl", "2a", 0, 0, 0]], "relaxed_in": "r²SCAN", "starting_structure": "a calculated one from the Materials Project"}, "ground_state": {"method": "r²SCAN", "program": "dft", "energy_above_hull_meV_per_atom": 5, "magnetic_order": "none"}, "notes_on_the_results": {"notes": ["No value is given. In PBEsol it has an imaginary harmonic phonon, of 0.8i meV at q = (0.5, 0.5, 0) in the reciprocal axes of the cell that is given, which is small enough to be an error of the meshes or the functional. In that phonon, Tl has 100% of the atoms' mean square displacement. Of the mean square motion between Tl and its nearest neighbours (Tl), nearly all is across the bonds. There were 3 runs, in which the phonons' mesh, the k-points and the Fermi surface's mesh stood for supercells of the following widths. At 17, 50 and 120 Å, some phonons came out imaginary between the calculated wavevectors, and λ was 1.18. At 20, 40 and 133 Å, a calculated phonon was imaginary, at 1.0i meV. At 20, 60 and 133 Å, a calculated phonon was imaginary, at 0.8i meV. The last run that gave numbers is the one at 17, 50 and 120 Å.", "The run's numbers follow all the same. They may be far off.", "The DFT code relaxed the crystal again in PBEsol, where its volume is 5.0% smaller. Linear response gave its harmonic phonons and their coupling to the electrons, with spin–orbit coupling, on a mesh that stands for a supercell 17 Å wide. The electrons' smearing of 0.4 eV, with which the phonons were calculated, can hide a weak charge-density wave. For the sums over the Fermi surface, the phonons and their coupling were interpolated onto a much denser mesh.", "By the Boltzmann equation, phonons give a perfect crystal 18.5 μΩ cm at 300 K.", "Carriers, in PBEsol: a plasma energy of 8.14 eV, 0.42 states per eV per atom at the Fermi level, and a root mean square speed of 1.31 × 10⁶ m/s.", "Scattering: λ = 1.18, and λ_tr = 1.10 with each collision counted by how much it turns the current. Half of λ_tr comes from phonons under 2.7 meV. Phonons this soft may be real, or too soft. In our test, r²SCAN gave Cd such phonons, and two to three times its measured resistivity. The lifetime, by Drude's formula, is 3.99 fs.", "In μΩ cm, the resistivity is 1207 λ_tr over the square of the plasma energy in eV, times 1.00 for how fully 300 K excites the phonons, and times 0.93 for the rest: the current favours the states that scatter least, and the bands change within kT of the Fermi level. With only the temperature and the phonons' excitation changed, as in Ziman's formula, it rises by 0.335% per K at 300 K, and falls to 4.62 μΩ cm at 77 K, where that formula errs high. Half of the resistivity at 77 K comes from phonons under 2.6 meV.", "The mean free path, weighted by the current, is 6.33 nm. A square wire 8 nm wide along an edge of the cubic cell would have 32.6 μΩ cm, if its walls scatter every electron diffusely. Wires in other directions may differ: in our two tests on cubic metals, they gave up to 7% more in NiAl, and about twice as much in ReO₃.", "By Drude's formula, the resistivity is scaled from the plasma energy on the Fermi surface's mesh to the converged one. The mean free path isn't scaled, and its change with the mesh isn't given. With an eighth of the points on the mesh for the Fermi surface, the resistivity comes out 9% higher, and the wire's differs by 5%. That is usually mostly the coarser mesh's own error, and no error bar. The full mesh's density of states is within 3% of the converged one. These numbers are from the run at 17, 50 and 120 Å. The usual correction of the interpolated phonons, from a finer mesh of k-points, couldn't be had, so they are interpolated plainly, which can put λ a fifth or more off.", "The remaining notes are on the crystal's structure and ground state.", "r²SCAN puts another form of this element lower, and its energy above the hull is measured from that."], "on_the_method": {"known_error": "In our tests on 16 heavy metals it gave 0.6 to 1.3 times the measured resistivities, and typically 0.85 times. Those runs had passed the checks that this one failed."}}, "run_times": {"this_property": ["PBEsol single point (1 atom, 7×7×7 k-mesh): 3 s on 4 vCPUs (Intel Xeon).", "PBEsol relaxation, 2 runs (1 atom): 3 s (15×15×15 k-mesh, 5 steps) and 5 s (20×20×20 k-mesh, 4 steps) on 4 vCPUs (AMD EPYC).", "PBEsol+SOC DFPT electron–phonon coupling with its ground state, Boltzmann resistivity and Eliashberg equations (1 atom, 15×15×15 k-mesh, 5×5×5 q-mesh, 36×36×36 fine k- and q-mesh): 1.7 min on 60 vCPUs (Intel Xeon).", "PBEsol+SOC DFPT electron–phonon coupling with its ground state, Boltzmann resistivity and Eliashberg equations, completed despite an imaginary phonon, 2 runs (1 atom, 6×6×6 q-mesh, 40×40×40 fine k- and q-mesh): 2.1 min (12×12×12 k-mesh) and 2.9 min (18×18×18 k-mesh) on 60 vCPUs.", "Together these used 6.8 vCPU-hours."]}}